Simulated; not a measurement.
{"fragment": "SiH3SiHSiH3", "formula": "Si3H7", "face": "δ-Ni₂Si(100)", "about": "Part of a network of reactions for the thermal atomic layer deposition of Ni2Si on itself. The slab was cut from the crystal at rev-vdW-DF2's lattice (a = 5.016, b = 3.715, c = 7.040 Å), and is 6.9 Å thick, with its lowest 44% of atoms held and Ni outermost. In rev-vdW-DF2 it had the lowest surface energy, by only 1 to 3%, of 57 endings of 9 low-index faces that aren't polar, each in its smallest cell, at chemical potentials midway between those of the film's equilibria with its two neighbouring solids. In rev-vdW-DF2's tests of this slab with Cl, CO and an adatom, a finer k-mesh than the energies' moved an energy of adsorption by up to 0.007 eV (0.5%), a wider cell (where the site was the same) by 0.009 eV (0.7%), and more held layers by 0.07 eV (5.0%), where the percentages are of those energies' mean size. The film is taken to be this form of the crystal, though it may grow in another, or be amorphous.", "method": "Plane-wave PAW DFT. rev-vdW-DF2 made the structures and vibrations, from starts that learned potentials proposed, and r²SCAN+rVV10, optB88-vdW and RPBE are single points on those structures. optB88-vdW is close kin to rev-vdW-DF2, so their agreement shows little, and RPBE has no dispersion, so it binds large fragments too weakly. A star marks what is adsorbed. Each fragment is alone in its cell on a clean face, where a film that grows is crowded and rough. Energies are electronic, with no zero-point energy unless they say so. The slab is Ni48Si24, with its lowest 32 atoms held, in a cell of 1.05 nm² by 25 Å, with a dipole correction. Its k-mesh is 2×2 shifted for structures and 3×3 for energies, which are extrapolated from a Gaussian smearing of 0.2 eV. Each energy had a search for lower electronic states. rev-vdW-DF2's also tested for a magnet, and the other methods have spin only where it found one. Free molecules and solids were relaxed in rev-vdW-DF2 too, in cells and meshes of their own, and each method has one cutoff for them and the slab. Atoms count as bonded within 1.22 times the sum of their covalent radii plus 0.1 Å, and hollows of different stacking aren't told apart. Wavenumbers are with the slab held still, so by the reduced mass the stretch of a bond to one of its atoms is too low, by up to about half where that atom is much the lighter.", "search": "The learned potential PET-MAD relaxed 112 starts, which were made by docking it at random sites. It then tried 64 changes to the lowest. Another learned potential relaxed 144 more starts. DFT relaxed 7 of the proposed structures.", "known_errors": ["Against 9 binding energies of H, O and small molecules on Ru, Rh and Ir, derived from measurements, the mean absolute error was 0.33 eV (29% of the mean size) in rev-vdW-DF2, 0.49 (43%) in r²SCAN+rVV10, 0.33 (29%) in optB88-vdW and 0.29 (25%) in RPBE. In rev-vdW-DF2, all of them were too strong. RPBE's error is mostly that of NH₃ and two alkanes, which it binds too weakly or not at all. In rev-vdW-DF2, 7 differences between them of over 0.2 eV (0.61 on average) were 25% off, and 100% had the right sign. So rev-vdW-DF2 missed our pass mark (0.2 eV and 25%, with differences under 50% off and 85% right in sign). Trends between faces are barely tested. No measured case had a halogen, a precursor or a large ligand, or was on Mo or a compound.", "A random 75 early fragments were searched again, about three times as hard and from another seed. In rev-vdW-DF2 that found a state over 0.1 eV lower (3% of a mean formation energy) in 6 of them, by at most 0.8 eV. The larger ones among them had had about 50 to 65 starts on PET-MAD, where later ones have 112."], "first_starts_that_became_something_else_on_PET-MAD": {"SiH3SiH* + SiH3*": 38, "SiH3SiHSiH2* + H*": 8, "SiH2SiHSiH2* + 2 H*": 2, "SiH3SiH* + SiH2* + H*": 2, "others": 3}, "formation_energy_eV": {"reaction": "3 SiH4(g) → SiH3SiHSiH3* + 2.5 H2(g)", "rev-vdW-DF2": -3.85, "r²SCAN+rVV10": -4.4, "optB88-vdW": -3.27, "RPBE": -2.5, "range": "1.90 eV, 54% of their mean size (1.13 eV without RPBE)", "signs": "agree"}, "in_rev-vdW-DF2": {"bonded": "Si to 3 Ni; H to 1 Ni (×4); Si to 3 Ni and 3 Si; Si to 2 Ni", "bonds_to_the_slab_Å": {"Si1–Ni(s)": [2.32, 2.33, 2.68], "H2–Ni(s)": [1.55], "H3–Ni(s)": [1.54], "Si5–Ni(s)": [2.28, 2.3, 2.48], "Si5–Si(s)": [2.64, 2.66, 2.89], "H6–Ni(s)": [1.58], "Si7–Ni(s)": [2.29, 2.29], "H8–Ni(s)": [1.6]}, "own_bonds_Å": {"Si1–H2": 1.76, "Si1–H3": 1.77, "Si1–H4": 1.5, "Si1–Si5": 2.5, "Si5–H6": 1.77, "Si7–H8": 1.68, "Si7–H9": 1.5, "Si7–H10": 1.5}, "bader_charge_e": 0.39, "bader_charges_e": {"Si1": 1.5, "Si5": 0.49, "Si7": 1.91}, "work_function_eV": {"clean": 4.95, "with_it": 4.87}, "d_band_centre_of_the_bonded_atoms_when_clean_eV": -1.55, "largest_move_of_a_slab_atom_Å": 0.46, "wavenumbers_cm-1": "92 173 186 188 204 229 274 305 329 342 352 401 464 479 583 616 620 695 744 910 924 964 1190 1518 1542 1707 1716 2059 2111 2132", "poses_and_their_eV_above_it_on_the_structures_mesh": [["Si to 3 Ni; H to 1 Ni (×4); Si to 3 Ni and 3 Si; Si to 2 Ni", 0.0], ["Si to 1 Ni; Si to 2 Ni and 1 Si; Si to 2 Ni; H to 1 Ni (×2)", 0.74], ["Si to 2 Ni (×2); H to 1 Ni (×3); Si to 1 Ni and 1 Si", 0.87], ["Si to 2 Ni and 1 Si (×2); H to 1 Ni (×3)", 0.9], ["Si to 1 Ni; H to 1 Ni (×3); Si to 2 Ni and 1 Si (×2)", 0.91], ["Si to 1 Ni; H to 1 Ni (×4); Si to 2 Ni and 1 Si; Si to 2 Ni", 0.96]], "structure_Å": "Si1 0.00 0.00 1.27; H2 1.73 -0.18 1.53; H3 -0.27 1.73 1.54; H4 -0.13 -0.14 2.76; Si5 -1.68 -1.75 0.63; H6 -1.47 -3.40 1.22; Si7 -4.45 -2.07 1.81; H8 -5.72 -3.17 1.70; H9 -3.54 -2.85 2.70; H10 -5.05 -0.98 2.64; Ni(s) -0.12 -0.07 -1.41; Ni(s) 1.89 -0.51 0.02; Ni(s) -0.66 1.88 0.05; Ni(s) -1.82 -1.87 -1.84; Si(s) -3.39 -3.54 -0.85; Si(s) 0.54 -2.25 -0.72; Si(s) -2.35 0.47 -0.69; Ni(s) -1.15 -3.80 -0.28; Ni(s) -3.74 -1.32 -0.24; Ni(s) -5.55 -3.13 0.10"}, "doubts": ["Some of these results are doubtful; see the notes after them."], "notes_on_the_results": {"doubts": ["It is 0.74 eV higher in rev-vdW-DF2 in the lowest pose found with no bond past the usual limit.", "In DFT 1 of its 7 starts didn't stay whole, and the lowest of those became 2 SiH3* + SiH*, so this minimum may be a high and short-lived one, whose energy is no guide to how strongly the face binds it."]}, "run_times": ["a search for a fragment's poses with the learned potential PET-MAD (82 atoms): 769 s on 16 vCPUs (AMD EPYC).", "relaxations with a learned potential, and not DFT (82 atoms): 27 s on one shared H100.", "rev-vdW-DF2 relaxation of a slab, 8 runs (72 to 82 atoms): 23 to 167 s each on 16 vCPUs (AMD EPYC, Intel Xeon).", "rev-vdW-DF2 single point on a slab, with a search for lower electronic states, 3 runs (72 to 82 atoms): 17 to 371 s each on 16 vCPUs (AMD EPYC, Intel Xeon).", "r²SCAN+rVV10 single point on a slab, with a search for lower electronic states, 2 runs (72 to 82 atoms): 100 to 157 s each on 16 vCPUs (AMD EPYC).", "optB88-vdW single point on a slab, with a search for lower electronic states, 2 runs (72 to 82 atoms): 37 to 41 s each on 16 vCPUs (AMD EPYC).", "RPBE single point on a slab, with a search for lower electronic states, 2 runs (72 to 82 atoms): 30 to 37 s each on 16 vCPUs (AMD EPYC).", "rev-vdW-DF2 force constants of an adsorbate by finite differences in the DFT code, 2 runs (82 atoms): 396 to 410 s each on 16 vCPUs (AMD EPYC)."]}